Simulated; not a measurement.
{"title": "Electromigration barriers: the Sc adatom on Al3Sc(100)", "crystal": {"formula": "Al3Sc", "structure": "L12", "space group": "Pm-3m (221)", "r²SCAN conventional cell's edges in Å, and its angles": [4.087, 4.087, 4.087, 90.0, 90.0, 90.0]}, "face": "An ideal cut, bare and relaxed, with no search for a reconstruction or segregation. It has Al and Sc outermost. Of this plane's 2 ideal cuts it's the lowest in r²SCAN, at the exact composition. Those cuts are all between whole layers. A face with only part of its top layer wasn't among them, and can be lower.", "method": "Plane-wave PAW DFT, in a periodic slab of 80 atoms, 8.3 Å thick, with its lowest layers held, about 15 Å of vacuum and a dipole correction, at the perfect crystal's lattice at 0 K, with no spin–orbit coupling or zero-point energy. The learned potential PET-MAD proposed the starting structures, and gives none of the values. Structures and vibrations are r²SCAN's, without spin, with 0.25 eV of Gaussian smearing and k-points about 0.19 Å⁻¹ apart. Energies are single points on an interpolated mesh that is twice as fine, extrapolated from 0.15 eV of smearing to none, each with a search for lower electronic and magnetic states at 0.27 Å⁻¹. PBEsol and RPBE take those structures, scaled to their own volumes of the crystal. The smooth cutoff's middle is 360 eV in r²SCAN and 360 eV in the others.", "lab_check": "This method missed its lab check. The main method differed from 11 measured barriers of a metal's own adatom, on faces of Al, Cu, Ir, Rh and W, by 22% on average (9 too high), and gave no value for 1 more. Our limit for passing is 20%. Vacancies, formation energies and compounds' faces are unchecked.", "our_tests": "In r²SCAN, on pure metals, larger slabs moved 47 defects' easiest barriers on average by 5% of their mean size (0.29 eV at most, and 8 by over 10%), their formation energies by 10% (0.22 eV, and 22), and 39 activation energies by 4% (0.28 eV, and 7). Denser k-points moved barriers and activation energies by under 1% on average, and δD's prefactor by up to twofold. Compounds' faces weren't tested so. A search can miss a lower form or route. ", "about": "As this defect travels it carries 1 Sc atom with it. A migration barrier is the highest saddle of the lowest route found on which the defect advances without end, over the lowest form that has the same atoms, which needn't lie on that route. How much it carries depends on its number too, so the activation energy adds its formation energy, with atoms taken from or given to the bulk. That is an effective energy at 300 °C, with the chemical potentials that the bulk's single defects set at the exact composition. δD is its number per area in equilibrium, with its vibrations' entropy, times its diffusion coefficient and an atom's volume, on a terrace with no steps or thermal expansion. Neither δD nor the activation energy is given where it forms for under 0.15 eV in this slab, since a face with so cheap a defect wouldn't stay as it was cut. Rates are from classical harmonic transition-state theory, with the forms in equilibrium with each other, and are poor for barriers under about 0.15 eV. All methods use r²SCAN's vibrations of all the free atoms, in which any mode under 1.0 THz counts as that, but for a saddle's unstable one. Diffusion is that of a walk on the listed hops. A hop with no prefactor of its own takes that of r²SCAN's limiting one, and a form with no vibrations of its own takes the entropy of r²SCAN's lowest. The walk's count of parallel paths can be threefold off. The temperatures stand for a working chip, an accelerated test and the hottest step in making its wiring, at zero pressure. The current's force isn't calculated here. Lengths are in Å, volumes in Å³, charges in e and moments in μB. Bader charges are rough, and are left out where the program found their basins unstable.", "search": {"about": "The potential tried the extra atom's hops, alone and in exchange with a neighbour. The defect could have at most two further misplaced atoms or empty sites, within about 5 Å, and no deeper than 1.6 Å. It sought no saddle over 7 eV. r²SCAN screened the likely hops by single points, and refined the lowest routes by climbing-image elastic bands.", "on the potential": {"forms": 4, "elastic bands": 28}, "in r²SCAN": {"single points": 6, "relaxations": 3, "elastic bands": 1}}, "supercell": [[8.1733, -8.1733, 0.0], [8.1733, 8.1733, 0.0], [0.0, 0.0, 23.0]], "top layers of the clean face, in r²SCAN": {"Al": {"mean Bader charge": -0.87}, "Sc": {"mean Bader charge": 1.32}}, "forms, with energies over each method's lowest": [{"form": 1, "energy, eV": {"r²SCAN": 0.0, "PBEsol": 0.0, "RPBE": 0.0}, "in r²SCAN": {"parts": [{"part": "Sc adatom", "height over the top": 2.05, "straight beneath": "Al, 4.1 down", "neighbours": {"Al": "2 at 2.89", "Sc": "2 at 2.99"}, "Bader charge": 0.58, "moment": 1.23}], "structure": {"elements, in order": "Al24Sc8Al32Sc17", "positions": [[2.0433, 2.0433, 6.5], [8.1733, -6.13, 8.5433], [2.0433, 0.0, 8.5433], [6.13, -2.0433, 6.5], [4.0866, -2.0433, 8.5433], [6.13, -4.0866, 8.5433], [6.13, 2.0433, 6.5], [4.0866, 2.0433, 8.5433], [6.13, 0.0, 8.5433], [6.13, 6.13, 6.5], [12.2599, -2.0433, 8.5433], [6.13, 4.0866, 8.5433], [10.2166, -2.0433, 6.5], [8.1733, -2.0433, 8.5433], [10.2166, -4.0866, 8.5433], [10.2166, 2.0433, 6.5], [8.1733, 2.0433, 8.5433], [10.2166, 0.0, 8.5433], [2.0433, -2.0433, 6.5], [8.1733, 6.13, 8.5433], [10.2166, 4.0866, 8.5433], [6.13, -6.13, 6.5], [12.2599, 2.0433, 8.5433], [14.3032, 0.0, 8.5433], [0.0, 0.0, 6.5], [4.0866, -4.0866, 6.5], [4.0866, 0.0, 6.5], [4.0866, 4.0866, 6.5], [8.1733, -4.0866, 6.5], [8.1733, 0.0, 6.5], [8.1733, 4.0866, 6.5], [12.2599, 0.0, 6.5], [2.044, 2.0433, 10.6114], [8.1858, -6.1298, 12.7053], [2.0405, -0.012, 12.6892], [2.0952, 2.0434, 14.7191], [6.13, -2.0467, 10.6189], [4.0866, -2.0774, 12.6783], [6.1395, -4.1016, 12.6965], [6.1514, -2.0839, 14.6261], [6.1293, 2.0433, 10.6115], [4.0865, 2.0432, 12.6937], [6.1328, -0.0122, 12.6889], [6.0782, 2.0434, 14.7179], [6.13, 6.1332, 10.6191], [12.2598, -2.009, 12.6781], [6.1329, 4.0989, 12.6887], [6.1513, 6.1704, 14.6256], [10.2166, -2.04, 10.619], [8.1733, -2.0434, 12.6952], [10.2137, -4.0748, 12.689], [10.1954, -2.003, 14.626], [10.2117, 2.0433, 10.6244], [8.1606, 2.0433, 12.7053], [10.2069, 0.015, 12.6965], [10.2012, 2.0433, 14.6458], [2.0434, -2.0466, 10.619], [8.1734, 6.13, 12.6951], [10.207, 4.0717, 12.6965], [2.0218, -2.0839, 14.6259], [6.1349, -6.1299, 10.6244], [12.2599, 2.0434, 12.6979], [14.3127, 0.0151, 12.6964], [6.1452, -6.1299, 14.6457], [0.0035, 0.0036, 10.6159], [0.0346, 0.0117, 14.7745], [4.0866, -4.0971, 10.6103], [4.0866, -4.0957, 14.7618], [4.0867, -0.0024, 10.6251], [4.0868, -0.0835, 14.709], [4.0865, 4.0889, 10.6252], [4.0868, 4.1699, 14.7078], [8.1767, -4.0902, 10.6157], [8.2081, -4.0981, 14.7747], [8.1698, 0.0036, 10.6157], [8.1383, 0.0114, 14.7747], [8.1699, 4.0831, 10.6157], [8.1384, 4.075, 14.7747], [12.2599, 0.0105, 10.6104], [12.2598, 0.0092, 14.7617], [4.0876, 2.0439, 16.8162]]}}}, {"form": 2, "energy, eV": {"r²SCAN": 0.38, "PBEsol": 0.26, "RPBE": 0.25}, "in r²SCAN": {"parts": [{"part": "Sc on Al's site", "site's depth under the top": 0.1, "moment": 0.74}, {"part": "Al adatom", "height over the top": 1.85, "straight beneath": "no atom", "neighbours": {"Al": "1 at 2.59", "Sc": "1 at 2.85, 2 at 2.87"}}], "the parts' distances from each other, from an antisite's lattice site": [3.2]}}, {"form": 3, "energy, eV": {"r²SCAN": 0.39, "PBEsol": 0.34, "RPBE": 0.33}, "in r²SCAN": {"parts": [{"part": "Sc adatom", "height over the top": 2.17, "straight beneath": "Al, 2.6 down", "neighbours": {"Al": "1 at 2.58", "Sc": "4 at 3.52"}}]}}], "hops, with energies likewise": [{"hop": 1, "from form": 3, "to form": 1, "moves": ["Sc goes 2.04 Å"], "saddle, eV": {"r²SCAN": 0.33, "PBEsol": 0.35, "RPBE": 0.32}, "r²SCAN Vineyard prefactor from form 1, THz": 5.4}], "directions": {"in any direction": {"the hops in one period of r²SCAN's route, each in some orientation and sense": [1, 1], "limiting hop": {"r²SCAN": 1, "PBEsol": 1, "RPBE": 1}, "migration barrier, eV": {"r²SCAN": 0.33, "PBEsol": 0.35, "RPBE": 0.32, "spread": "0.02 eV, or 7% of their mean size"}, "activation energy, with its formation, eV": {"r²SCAN": 2.92, "PBEsol": 2.97, "RPBE": 2.75, "spread": "0.22 eV, or 8% of their mean size"}, "rates": {"r²SCAN unstable mode, i THz": 1.2, "r²SCAN Vineyard prefactor from form 1, in the fixed cell, THz": 5.4, "log10 of the passages over one such saddle each way, per second, over the number of defects in the lowest form": {"100 °C": {"r²SCAN": 8.3, "PBEsol": 8.0, "RPBE": 8.4, "spread": 0.4}, "300 °C": {"r²SCAN": 9.9, "PBEsol": 9.7, "RPBE": 9.9, "spread": 0.2}, "400 °C": {"r²SCAN": 10.3, "PBEsol": 10.1, "RPBE": 10.3, "spread": 0.2}}}, "log10 of the defect's own diffusion coefficient at 300 °C, in cm²/s": {"r²SCAN": -5.5, "PBEsol": -5.7, "RPBE": -5.5}, "log10 of δD, in cm³/s": {"100 °C": {"r²SCAN": -48.6, "PBEsol": -49.4, "RPBE": -46.4, "spread": 3.0}, "300 °C": {"r²SCAN": -34.8, "PBEsol": -35.4, "RPBE": -33.4, "spread": 2.0}, "400 °C": {"r²SCAN": -31.0, "PBEsol": -31.5, "RPBE": -29.8, "spread": 1.7}}, "limiting saddle, in r²SCAN": {"moving atoms": [{"element": "Sc", "off the straight line": 0.05, "neighbours": {"Al": "1 at 2.62", "Sc": "2 at 3.24"}, "Bader charge": 0.47, "moment": 1.42}], "structure": {"elements, in order": "Al24Sc8Al32Sc17", "positions": [[2.0433, 2.0433, 6.5], [8.1733, -6.13, 8.5433], [2.0433, 0.0, 8.5433], [6.13, -2.0433, 6.5], [4.0866, -2.0433, 8.5433], [6.13, -4.0866, 8.5433], [6.13, 2.0433, 6.5], [4.0866, 2.0433, 8.5433], [6.13, 0.0, 8.5433], [6.13, 6.13, 6.5], [12.2599, -2.0433, 8.5433], [6.13, 4.0866, 8.5433], [10.2166, -2.0433, 6.5], [8.1733, -2.0433, 8.5433], [10.2166, -4.0866, 8.5433], [10.2166, 2.0433, 6.5], [8.1733, 2.0433, 8.5433], [10.2166, 0.0, 8.5433], [2.0433, -2.0433, 6.5], [8.1733, 6.13, 8.5433], [10.2166, 4.0866, 8.5433], [6.13, -6.13, 6.5], [12.2599, 2.0433, 8.5433], [14.3032, 0.0, 8.5433], [0.0, 0.0, 6.5], [4.0866, -4.0866, 6.5], [4.0866, 0.0, 6.5], [4.0866, 4.0866, 6.5], [8.1733, -4.0866, 6.5], [8.1733, 0.0, 6.5], [8.1733, 4.0866, 6.5], [12.2599, 0.0, 6.5], [2.041, 2.0433, 10.611], [8.1342, -6.13, 12.658], [2.0389, -0.048, 12.6509], [2.0277, 2.0433, 14.4229], [6.1293, -2.0422, 10.627], [4.0942, -2.0485, 12.7101], [6.1386, -4.0841, 12.714], [6.138, -2.0526, 14.6648], [6.1313, 2.0433, 10.6122], [4.1367, 2.0433, 12.6518], [6.1272, -0.0024, 12.7181], [6.1078, 2.0433, 14.7147], [6.1293, 6.1288, 10.627], [12.2675, -2.0382, 12.7102], [6.1272, 4.089, 12.7181], [6.138, 6.1391, 14.6648], [10.2166, -2.0379, 10.6146], [8.1676, -2.0454, 12.7131], [10.2121, -4.0387, 12.6509], [10.2159, -2.0308, 14.6565], [10.2152, 2.0433, 10.6311], [8.1693, 2.0433, 12.7066], [10.2179, 0.0018, 12.702], [10.2172, 2.0433, 14.6426], [2.0433, -2.0487, 10.6146], [8.1676, 6.132, 12.7131], [10.2179, 4.0848, 12.702], [2.0426, -2.0558, 14.6565], [6.1265, -6.13, 10.6165], [12.2674, 2.0433, 12.7033], [14.3119, -0.0026, 12.714], [6.1384, -6.13, 14.6565], [-0.0065, -0.0068, 10.6071], [0.0627, 0.0444, 14.7876], [4.0883, -4.0895, 10.6193], [4.087, -4.0929, 14.7732], [4.0926, -0.0064, 10.6139], [4.0397, 0.03, 14.7637], [4.0926, 4.093, 10.6139], [4.0397, 4.0566, 14.7638], [8.1668, -4.0798, 10.6071], [8.236, -4.1311, 14.7876], [8.1725, 0.0014, 10.622], [8.1729, 0.0083, 14.7729], [8.1725, 4.0852, 10.622], [8.1729, 4.0783, 14.7729], [12.2616, 0.0028, 10.6193], [12.2603, 0.0062, 14.7732], [2.7342, 2.0433, 16.9468]]}}}}, "for reference, copper's adatom on (111), calculated alike": {"migration barrier, eV": {"r²SCAN": 0.05, "PBEsol": 0.05, "RPBE": 0.05}, "activation energy, with its formation, eV": {"r²SCAN": 0.94, "PBEsol": 0.99, "RPBE": 0.75}}, "doubts": ["Some of these results are doubtful; see the notes after them."], "notes_on_the_results": {"doubts": ["The search found other magnetic states, lower by up to 0.32 eV in r²SCAN, 0.08 eV in PBEsol and 0.13 eV in RPBE. Their energies are used, but their structures weren't relaxed again. r²SCAN tends to overstate metals' magnetism."]}, "run_times": ["r²SCAN relaxation of the crystal, and its stresses in each functional, in the DFT code (4 atoms): 18 s on 16 vCPUs (AMD EPYC).", "r²SCAN relaxation of the clean face in the DFT code (10 atoms): 5 s on 16 vCPUs (AMD EPYC).", "r²SCAN relaxation (80 atoms): 12 s on 16 vCPUs (AMD EPYC).", "r²SCAN single point, with a search for lower electronic states, in the DFT code (80 atoms): 192 s on 16 vCPUs (AMD EPYC).", "PBEsol single point, with a search for lower electronic states, in the DFT code (80 atoms): 103 s on 16 vCPUs (AMD EPYC).", "RPBE single point, with a search for lower electronic states, in the DFT code (80 atoms): 127 s on 16 vCPUs (AMD EPYC).", "r²SCAN vibrations in the DFT code, 3 runs (80 to 81 atoms): 16 to 123 s each on one H200.", "search for forms and paths on a learned potential (81 atoms): 267 s on 16 vCPUs (AMD EPYC).", "r²SCAN single points on proposed structures in the DFT code (81 atoms): 165 s on 16 vCPUs (AMD EPYC).", "r²SCAN relaxation, 2 runs (81 atoms): 8 to 9 s each on one H200.", "r²SCAN relaxation (81 atoms): 10 s on one H100.", "r²SCAN climbing-image elastic band in the DFT code (81 atoms): 19 s on one H100.", "r²SCAN single point, with a search for lower electronic states, in the DFT code, 3 runs (81 atoms): 23 to 63 s each on one H200.", "PBEsol single point, with a search for lower electronic states, in the DFT code, 2 runs (81 atoms): 19 to 21 s each on one H200.", "RPBE single point, with a search for lower electronic states, in the DFT code, 4 runs (81 atoms): 20 to 27 s each on one H200.", "r²SCAN single point, with a search for lower electronic states, in the DFT code (81 atoms): 37 s on one H100.", "PBEsol single point, with a search for lower electronic states, in the DFT code, 2 runs (81 atoms): 15 s each on one H100."]}